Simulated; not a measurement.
{"formula": "TiPtSi", "space_group": "P2_1/m", "property": "orbital make-up of the electronic states", "method": {"name": "r²SCAN, with Löwdin's projections of the states", "program": "our DFT code", "known_error": "In our tests on 61 crystals, our DFT code and VASP agreed within 0.05 eV on a centre and 1 point on a share nine times in ten, but another choice of orbitals often changes a share by 10 to 60% of itself, and typically moves a centre by 0.1 eV, or by 0.3 for an early metal's d and 0.7 for a metal's p."}, "notes": ["Our DFT code projects the states on free atoms' orbitals, made orthogonal by Löwdin's method, and our own script averages over energy, so counts and shares are approximate.", "A shell's centre is the mean energy of the middle 80% of its filled states, over all its element's atoms, and its marks are the means around their 10% and 90% points. Its count includes its share of the bonds, so a formally empty shell has one too.", "Energies are from the Fermi level, and states are counted down to −12 eV, or −17 for Ti 3d and Si 3p. A shell may have gaps between its marks, so its centre is a mean and needn't be a level. Weight in a distant band can pull a mark far out, and the centre too.", "Densities of states are of both spins, and are converged to about 5%, except beside narrow peaks and in dips. Those at the Fermi level are averaged over about 0.1 eV, so beside a steep edge they take in its tail.", "The rest of the states lies in shells that aren't named, such as most elements' outer s, or in no orbital, as between the atoms. Most metals' empty p shells aren't projected on, so their neighbours' counts and shares take in part of that weight.", "These states are calculated without spin–orbit coupling, which would split Pt 5d."], "caution": "The crystal's structure or ground state is in some doubt; see the notes after the results.", "structure": {"cell": {"a": 6.405, "b": 3.79, "c": 10.968, "beta": 90.36}, "sites": [["Ti", "2e", 0.0203, 0.25, 0.2106], ["Ti", "2e", 0.5304, 0.25, 0.1167], ["Ti", "2e", 0.6502, 0.25, 0.4214], ["Pt", "2e", 0.0156, 0.25, 0.5939], ["Pt", "2e", 0.1493, 0.25, 0.958], ["Pt", "2e", 0.6321, 0.25, 0.7078], ["Si", "2e", 0.2466, 0.25, 0.417], ["Si", "2e", 0.2705, 0.25, 0.7515], ["Si", "2e", 0.7557, 0.25, 0.915]], "relaxed_in": "r²SCAN", "starting_structure": "a calculated one from the Alexandria database"}, "values": {"filled_shells": {"Ti 3d": {"electrons_per_atom": 2.9, "centre_eV": -2.16, "lower_mark_eV": -6.1, "upper_mark_eV": -0.4}, "Pt 5d": {"electrons_per_atom": 8.9, "centre_eV": -4.82, "lower_mark_eV": -7.0, "upper_mark_eV": -2.3}, "Si 3p": {"electrons_per_atom": 3.1, "centre_eV": -4.33, "lower_mark_eV": -7.2, "upper_mark_eV": -1.2}}, "states_at_the_fermi_level_per_eV_per_atom": 0.37, "mean_states_per_eV_per_atom_in_ranges_from_the_fermi_level": {"−1.5 to 0 eV": 0.53, "−0.3 to 0 eV": 0.29, "0 to 0.3 eV": 0.44, "0 to 1.5 eV": 0.88}, "shares_at_the_fermi_level_percent": {"Ti 3d": 75, "Pt 5d": 12, "Si 3p": 6, "the rest": 6}, "states_at_the_fermi_level_per_eV_per_atom_of_its_element": {"Ti 3d": 0.82, "Pt 5d": 0.13, "Si 3p": 0.07}}, "ground_state": {"method": "r²SCAN", "program": "our DFT code", "energy_above_hull_meV_per_atom": 16, "magnetic_order": "none"}, "notes_on_the_results": {"notes": ["Within 1.5 eV of the Fermi level the density of states, per eV and atom and averaged over about 0.1 eV, is highest (1.29) at +1.10 eV. Within 1.5 eV of the Fermi level it is lowest (0.27) at −0.15 eV.", "The remaining notes are on the crystal's structure and ground state.", "The crystal lies 16 meV per atom above another structure of this formula, one from the Materials Project in space group Pnma."]}, "run_times": {"this_property": ["Our DFT code, r²SCAN single point with density of states (18 atoms, 216 k-points, 1,020-point k-mesh for the density of states): 81 s on 16 vCPUs (Intel Xeon)."]}}